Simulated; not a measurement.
{"formula": "Rb4HCl3", "space_group": "Cmmm", "property": "relaxed structure and formation energy", "method": {"name": "r²SCAN+rVV10", "program": "dft"}, "notes": ["A learned potential took the relaxation's first steps, and DFT finished it. No distortion of lower symmetry was looked for, except any that an order of spins or orbitals brings, so the crystal may be unstable against one.", "The hull is built from a list of measured and predicted phases of these elements, in the same method. Most of those were relaxed by a learned potential and then loosely by DFT, which in a few left the potential's cell as it was.", "A label such as Rb1 counts that element's sites, in the structure's order.", "The formation energy is relative to bcc Rb, H₂ molecules and Cl₂ molecules.", "Our list of phases has no other structure of this formula, so none was compared.", "The gap in r²SCAN+rVV10 is typically 20 to 30% too narrow, by our tests."], "values": {"formation_energy_eV_per_atom": -1.766, "energy_above_hull_meV_per_atom": 15, "cohesive_energy_eV_per_atom": 2.96, "band_gap_eV": 4.11, "gap_is_direct": false, "least_direct_gap_eV": 4.31, "density_g_per_cm3": 2.79, "volume_Å3_per_atom": 33.46, "magnetic_order": "none", "dimensions_of_bonding": 3, "is_polar": false, "nearest_neighbours_Å": {"Rb–H": 3.13, "Rb–Cl": 3.22}, "neighbours": {"Rb1": "2 H at 3.14 Å and 4 Cl (2 at 3.22 and 2 at 3.30 Å) [RbH₂Cl₄ octahedron, uneven bonds]", "Rb2": "1 H at 3.13 Å and 5 Cl (4 at 3.22 and 1 at 3.31 Å) [RbHCl₅ octahedron, uneven bonds]", "H": "6 Rb (2 at 3.13 and 4 at 3.14 Å)", "Cl1": "6 Rb (4 at 3.30 and 2 at 3.31 Å)", "Cl2": "6 Rb at 3.22 Å"}, "lowest_mixture_of_other_formulas": [{"formula": "RbCl", "space_group": "Pm-3m", "share_of_atoms": 0.75, "formation_energy_eV_per_atom": -2.282, "structure_is_from": "the Materials Project"}, {"formula": "RbH", "space_group": "Fm-3m", "share_of_atoms": 0.25, "formation_energy_eV_per_atom": -0.279, "structure_is_from": "the Materials Project"}], "energy_above_that_mixture_meV_per_atom": 15}, "structure": {"cell": {"a": 9.123, "b": 12.885, "c": 4.554}, "sites": [["Rb", "4g", 0.2622, 0, 0], ["Rb", "4j", 0, 0.257, 0.5], ["H", "2c", 0.5, 0, 0.5], ["Cl", "2d", 0, 0, 0.5], ["Cl", "4e", 0.25, 0.25, 0]], "relaxed_in": "r²SCAN+rVV10", "before_relaxation": {"source": "a calculated one from the Alexandria database", "space_group": "Cmmm", "cell": {"a": 9.321, "b": 13.156, "c": 4.647}, "sites": [["Rb", "4g", 0.2611, 0, 0], ["Rb", "4j", 0, 0.2566, 0.5], ["H", "2c", 0.5, 0, 0.5], ["Cl", "2d", 0, 0, 0.5], ["Cl", "4e", 0.25, 0.25, 0]]}}, "notes_on_the_results": {"notes": ["The RbCl in the mixture lies 5 meV per atom below its usual form, which is in space group Fm-3m (COD 9009736).", "The relaxed crystal is itself among the listed phases, one from Alexandria.", "No moments survive from a start with parallel spins.", "The band gap is indirect, from the zone-boundary point k = (0.5, 0.5, 0.5) to the zone-boundary point k = (0.5, 0.5, 0). The least direct gap lies at the zone-boundary point k = (0.5, 0.5, 0). Here k is in the reciprocal axes of the conventional cell."], "on_the_method": {"known_error": "On compounds with a large volume per atom in our tests, it missed measured formation enthalpies by 0.06 eV per atom and volumes by 1.7% on average. Its competing phases and elements may have used any of our builds. Put on one zero, their energies agreed within 0.13 meV per atom in nine of ten, but about one magnetic run in fifty ended in another state."}}, "run_times": {"relaxation_and_ground_state": ["The learned potential PET-MAD, first guess at the structure, which DFT may not use (8 atoms): 12 s on 4 vCPUs (AMD EPYC).", "r²SCAN+rVV10 single point (8 atoms, 32 k-points, spin-polarised): 17 s on 4 vCPUs (Intel Xeon).", "r²SCAN+rVV10 relaxation (8 atoms, 32 k-points, 5 steps): 18 s on 4 vCPUs (Intel Xeon).", "r²SCAN+rVV10 relaxation (8 atoms, 128 k-points, 3 steps): 11 s on 16 vCPUs (Intel Xeon).", "r²SCAN+rVV10 single point with band energies, 3 runs (8 atoms, 32 k-points): from 8 s (bands at 7 k-points) to 18 s (bands at 27 k-points) on 4 vCPUs (Intel Xeon), summing to 43 s.", "Together these used 8.9 vCPU-minutes."]}}